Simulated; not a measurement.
{"formula": "Ag3PSe4", "space_group": "I-42m", "property": "vacancy", "of": {"defect": "Ag vacancy", "site": ["Ag", "4d", 0, 0.5, 0.25], "charge": 0}, "method": {"name": "r²SCAN+rVV10 supercell, relaxed in a fixed cell", "program": "dft", "known_error": "In 25 pure metals the vacancy's energy was 0.3 eV from the measured one on average and up to 1.1 eV off, and five vacancies other than O's in compounds with a gap were 0.2 to 1.1 eV too low; no alloy or metallic compound was checked, and of magnetic compounds only two oxides, whose O vacancies were 0.3 and 0.9 eV too high."}, "notes": ["It is in a supercell of 64 atoms that repeats every 11.9 Å.", "In the compound the chemical potential of Ag is at most its element's, and wherever it is lower, the vacancy costs less by as much.", "This functional tends to spread holes that may really be localised, with a distortion and a deep level, and no starting structure was made to localise a single one.", "Only the neutral defect was calculated, though in a crystal with a gap a charged one may cost less.", "An element's sites are numbered in the order in which the structure lists them.", "The remaining notes are on the crystal's structure and ground state.", "r²SCAN+rVV10 puts Cu's and Ag's filled d levels too high, so such a compound's gap is typically 0.6 to 1.1 eV too narrow, and can close."], "caution": "Some of these results are doubtful; see the notes after them.", "values": {"formation_energy_with_its_atom_put_in_its_element_eV": 0.05, "the_same_with_no_atom_moved_eV": 0.83, "element_as": "fcc Ag (space group Fm-3m)", "change_of_net_moment_muB": null}, "structure": {"cell": {"a": 5.931, "c": 11.221}, "sites": [["Ag", "2a", 0, 0, 0], ["Ag", "4d", 0, 0.5, 0.25], ["P", "2b", 0, 0, 0.5], ["Se", "8i", 0.2183, 0.2183, 0.386]], "relaxed_in": "r²SCAN+rVV10", "starting_structure": "a calculated one from the Open Quantum Materials Database"}, "ground_state": {"method": "r²SCAN+rVV10", "program": "dft", "energy_above_hull_meV_per_atom": 41, "magnetic_order": "none"}, "notes_on_the_results": {"notes": ["Another defect let the crystal relax to a form that is 10 meV per atom lower, so the crystal is unstable at 0 K.", "Of the sites that DFT relaxed, the cheapest is Ag2.", "Relaxing moves the nearest atoms: 4 Se by 0.37 Å inwards. The distances that shorten by 0.4 Å or more, to under 3.6 Å, are 4 Ag–Ag from 4.08 to 3.24 Å.", "It has no moment in this cell, where both spins share an odd number of electrons equally, though a lone vacancy would have at least one unpaired. The crystal's gap in r²SCAN+rVV10 is 0.62 eV, and the vacancy leaves 1.0 holes in the valence band or near it. Electrons or holes crowd the band of so small a cell, and an estimate of that, 0.13 eV, has been taken off the energy. Even so, the vacancy's energy can lie 0.5 eV from a lone one's.", "The vacancy is set against the supercell relaxed without it, which lies 0.02 eV under the undistorted crystal. A learned potential (PET-OMat) gave DFT its first guesses, and found no other low minimum by pushing the atoms around this vacancy. From the undistorted crystal, DFT reached the same energy. Also relaxed: Ag1, 0.32 eV higher (its largest move is Se's 0.26 Å).", "The remaining notes are on the crystal's structure and ground state.", "Another structure of this formula, one from the Materials Project in space group Pmn2_1, lies 26 meV per atom below the crystal."]}, "run_times": {"this_property": ["The learned potential PET-OMat, relaxations of a supercell with a vacancy (63 atoms, 2 defect positions): 79 s on 16 vCPUs (AMD EPYC).", "r²SCAN+rVV10 relaxation in a fixed cell, 4 runs (9 k-points): from 44 s (63 atoms, 8 steps) to 57 s (63 atoms, 4 steps) on 16 vCPUs, summing to 3.3 min.", "r²SCAN+rVV10 single point, 10 runs: from 15 s (63 atoms, 9 k-points) to 89 s (63 atoms, 9 k-points, spin-polarised) on 16 vCPUs, summing to 7.1 min.", "r²SCAN+rVV10 single point (8 atoms, 72 k-points): 14 s on 4 vCPUs (Intel Xeon).", "Together these used 3.1 vCPU-hours.", "Its runs, timed or not, include those on the perfect crystal, but not any shared ones behind its element's energy."]}}